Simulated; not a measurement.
{"formula": "Sr2YCoO6", "space_group": "I4/mmm", "property": "magnetic ground state among collinear orders", "method": {"name": "r²SCAN+U (U = 2.3 eV on Co)", "program": "dft", "known_error": "On oxides and halides with a U in our tests, it told rightly whether a magnet has a net moment or is an antiferromagnet in 158 of 184, missed measured ordered moments by 0.3 μB on average, and gave an order to 10 of 11 that really have none. Its competing phases and elements may have used any of our builds. Put on one zero, their energies agreed within 0.13 meV per atom in nine of ten, but about one magnetic run in fifty ended in another state."}, "notes": ["The moments are spins alone, and a site's is that within a sphere whose radius is about 0.4 of its atom's shortest bond.", "A label such as O1 counts that element's sites, in the structure's order.", "In our tests on oxides, the gap in r²SCAN with a U missed measured ones by 0.5 eV on average, and was about as often too wide as too narrow."], "caution": "Some of these results are doubtful; see the notes after them.", "values": {"magnetic_order": "antiferromagnetic", "kind_of_order_is_decided_in_this_method": true, "net_moment_μB_per_formula_unit": 0.0, "site_moments_μB": {"Co": [1.67, -1.67], "O1": [0.11, -0.11], "O2": [0.06, -0.06]}, "list_of_orders": [{"order": "the ground state's order (spins opposed in all of the Co–Co pairs at 5.66 Å and none at 5.72 Å)", "energy_meV_per_magnetic_atom": -10.1}, {"order": "spins opposed in half of the Co–Co pairs at 5.66 Å and all at 5.72 Å", "energy_meV_per_magnetic_atom": -5.7}, {"order": "spins opposed in half of the Co–Co pairs at 5.66 Å and half at 5.72 Å", "energy_meV_per_magnetic_atom": -4.6}, {"order": "parallel spins", "energy_meV_per_magnetic_atom": 0}]}, "structure": {"cell": {"a": 5.716, "c": 7.912}, "sites": [["Sr", "4d", 0, 0.5, 0.25], ["Y", "2a", 0, 0, 0], ["Co", "2b", 0, 0, 0.5], ["O", "4e", 0, 0, 0.2754], ["O", "8h", 0.2677, 0.2677, 0]], "relaxed_in": "r²SCAN+U (U = 2.3 eV on Co)", "starting_structure": "a calculated one from the Materials Project"}, "ground_state": {"method": "r²SCAN+U", "program": "dft", "energy_above_hull_meV_per_atom": 106}, "notes_on_the_results": {"notes": ["By their coarse meshes of k-points, the list's energies can be several meV off.", "Spins are opposed in all of the Co–Co pairs at 5.66 Å and in none at 5.72 Å. The spins form alternating (001) layers, 4.0 Å apart.", "This is the lowest state found from eight collinear starts. The list's distances and energies, per Co, are from rougher runs with fewer k-points, on the structure relaxed from parallel spins. With the two compared states relaxed and with the full k-points, this state lies 10.6 meV per Co below parallel spins. The list leaves out the state without moments, which lies at +958.", "The electrons with a U may settle in several states, and this is the lowest that a search found in this cell."]}}